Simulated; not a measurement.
{"series": "Responses to fields and strains: GaN with n B on cation sites, in a cell of 48 formula units, as a film at -3% strain", "what_changes": "the number n", "about": "These values are gathered from the members' own records, and the series may have further members that aren't given here. A pair of members is compared in the methods that have both. The methods disagree on it if two put it in opposite orders, each by more than any stated margin, and it's otherwise too close to tell if one is within that margin. Signs are counted likewise. A percentage is null where the mean size is within the margin. Agreement between methods doesn't show that they're right.", "quantities": [{"quantity": "the wurtzite phase's static permittivity along c", "methods_and_checks": ["DFT, for one domain at 0 K, from structures that the learned potential PET-MAD proposed. Each functional has its own relaxations. Against measurements, the static permittivity of stress-free cells in r²SCAN+rVV10 had errors of +0 to +1% (2 values) in GaN."], "members": [{"member": "n = 0 (Ga48N48)", "r²SCAN+rVV10": 10.19, "r²SCAN": 10.28, "PBEsol": 10.79, "LDA": 10.33}, {"member": "n = 2 (Ga46B2N48)", "r²SCAN+rVV10": 10.36, "r²SCAN": 10.47, "PBEsol": 10.92, "LDA": 10.45}, {"member": "n = 4 (Ga44B4N48)", "r²SCAN+rVV10": 10.88, "r²SCAN": 11.09, "PBEsol": 11.25, "LDA": 10.73}, {"member": "n = 8 (Ga40B8N48)", "r²SCAN+rVV10": 11.32, "r²SCAN": 11.42, "PBEsol": 11.84, "LDA": 11.46}], "agreement": {"margin": 0.05, "all methods": {"on_each_member's_sign": {"agree": 4, "disagree": 0}, "on_each_pair's_order": {"agree": 6, "disagree": 0}}, "r²SCAN against r²SCAN+rVV10": {"on_each_member's_sign": {"agree": 4, "disagree": 0}, "on_each_pair's_order": {"agree": 6, "disagree": 0}, "mean_difference": 0.127, "mean_absolute_difference_as_percent_of_the_mean_size": 1.2, "mean_absolute_difference_in_changes_between_members_as_percent_of_their_mean_size": 9.5}, "PBEsol against r²SCAN+rVV10": {"on_each_member's_sign": {"agree": 4, "disagree": 0}, "on_each_pair's_order": {"agree": 6, "disagree": 0}, "mean_difference": 0.512, "mean_absolute_difference_as_percent_of_the_mean_size": 4.8, "mean_absolute_difference_in_changes_between_members_as_percent_of_their_mean_size": 18.7}, "LDA against r²SCAN+rVV10": {"on_each_member's_sign": {"agree": 4, "disagree": 0}, "on_each_pair's_order": {"agree": 6, "disagree": 0}, "mean_difference": 0.055, "mean_absolute_difference_as_percent_of_the_mean_size": 1.2, "mean_absolute_difference_in_changes_between_members_as_percent_of_their_mean_size": 23.5}}}, {"quantity": "the wurtzite phase's e33, in C/m²", "methods_and_checks": ["DFT, for one domain at 0 K, from structures that the learned potential PET-MAD proposed. Each functional has its own relaxations. This quantity wasn't checked against measurements in GaN."], "members": [{"member": "n = 0 (Ga48N48)", "r²SCAN+rVV10": 0.49, "r²SCAN": 0.43, "PBEsol": 0.46, "LDA": 0.53}, {"member": "n = 2 (Ga46B2N48)", "r²SCAN+rVV10": 0.39, "r²SCAN": 0.33, "PBEsol": 0.39, "LDA": 0.46}, {"member": "n = 4 (Ga44B4N48)", "r²SCAN+rVV10": 0.06, "r²SCAN": -0.08, "PBEsol": 0.18, "LDA": 0.29}, {"member": "n = 8 (Ga40B8N48)", "r²SCAN+rVV10": -0.25, "r²SCAN": -0.31, "PBEsol": -0.22, "LDA": -0.22}], "agreement": {"margin": 0.015, "all methods": {"on_each_member's_sign": {"agree": 3, "disagree": 1}, "on_each_pair's_order": {"agree": 6, "disagree": 0}}, "r²SCAN against r²SCAN+rVV10": {"on_each_member's_sign": {"agree": 3, "disagree": 1}, "on_each_pair's_order": {"agree": 6, "disagree": 0}, "mean_difference": -0.08, "mean_absolute_difference_as_percent_of_the_mean_size": 26.9, "mean_absolute_difference_in_changes_between_members_as_percent_of_their_mean_size": 9.4}, "PBEsol against r²SCAN+rVV10": {"on_each_member's_sign": {"agree": 4, "disagree": 0}, "on_each_pair's_order": {"agree": 6, "disagree": 0}, "mean_difference": 0.03, "mean_absolute_difference_as_percent_of_the_mean_size": 15.1, "mean_absolute_difference_in_changes_between_members_as_percent_of_their_mean_size": 18.8}, "LDA against r²SCAN+rVV10": {"on_each_member's_sign": {"agree": 4, "disagree": 0}, "on_each_pair's_order": {"agree": 6, "disagree": 0}, "mean_difference": 0.0925, "mean_absolute_difference_as_percent_of_the_mean_size": 31.1, "mean_absolute_difference_in_changes_between_members_as_percent_of_their_mean_size": 24.7}}}, {"quantity": "the wurtzite phase's d33 with its plane clamped, in pm/V", "methods_and_checks": ["DFT, for one domain at 0 K, from structures that the learned potential PET-MAD proposed. Each functional has its own relaxations. This quantity wasn't checked against measurements in GaN."], "members": [{"member": "n = 0 (Ga48N48)", "r²SCAN+rVV10": 1.04, "r²SCAN": 0.93, "PBEsol": 1.02, "LDA": 1.1}, {"member": "n = 2 (Ga46B2N48)", "r²SCAN+rVV10": 0.82, "r²SCAN": 0.69, "PBEsol": 0.85, "LDA": 0.95}, {"member": "n = 4 (Ga44B4N48)", "r²SCAN+rVV10": 0.13, "r²SCAN": -0.18, "PBEsol": 0.4, "LDA": 0.59}, {"member": "n = 8 (Ga40B8N48)", "r²SCAN+rVV10": -0.53, "r²SCAN": -0.67, "PBEsol": -0.5, "LDA": -0.47}], "agreement": {"margin": 0.05, "all methods": {"on_each_member's_sign": {"agree": 3, "disagree": 1}, "on_each_pair's_order": {"agree": 6, "disagree": 0}}, "r²SCAN against r²SCAN+rVV10": {"on_each_member's_sign": {"agree": 3, "disagree": 1}, "on_each_pair's_order": {"agree": 6, "disagree": 0}, "mean_difference": -0.172, "mean_absolute_difference_as_percent_of_the_mean_size": 27.4, "mean_absolute_difference_in_changes_between_members_as_percent_of_their_mean_size": 11.3}, "PBEsol against r²SCAN+rVV10": {"on_each_member's_sign": {"agree": 4, "disagree": 0}, "on_each_pair's_order": {"agree": 6, "disagree": 0}, "mean_difference": 0.0775, "mean_absolute_difference_as_percent_of_the_mean_size": 13.9, "mean_absolute_difference_in_changes_between_members_as_percent_of_their_mean_size": 16.1}, "LDA against r²SCAN+rVV10": {"on_each_member's_sign": {"agree": 4, "disagree": 0}, "on_each_pair's_order": {"agree": 6, "disagree": 0}, "mean_difference": 0.178, "mean_absolute_difference_as_percent_of_the_mean_size": 28.2, "mean_absolute_difference_in_changes_between_members_as_percent_of_their_mean_size": 23.5}}}, {"quantity": "the wurtzite phase's thickness coupling kt², in %", "methods_and_checks": ["DFT, for one domain at 0 K, from structures that the learned potential PET-MAD proposed. Each functional has its own relaxations. This quantity wasn't checked against measurements in GaN."], "members": [{"member": "n = 0 (Ga48N48)", "r²SCAN+rVV10": 0.6, "r²SCAN": 0.4, "PBEsol": 0.5, "LDA": 0.6}, {"member": "n = 2 (Ga46B2N48)", "r²SCAN+rVV10": 0.3, "r²SCAN": 0.2, "PBEsol": 0.3, "LDA": 0.5}, {"member": "n = 4 (Ga44B4N48)", "r²SCAN+rVV10": 0.0, "r²SCAN": 0.0, "PBEsol": 0.1, "LDA": 0.2}, {"member": "n = 8 (Ga40B8N48)", "r²SCAN+rVV10": 0.1, "r²SCAN": 0.2, "PBEsol": 0.1, "LDA": 0.1}], "agreement": {"margin": 0.15, "all methods": {"on_each_member's_sign": {"agree": 2, "disagree": 0, "too_close_to_tell": 2}, "on_each_pair's_order": {"agree": 3, "disagree": 0, "too_close_to_tell": 3}}, "r²SCAN against r²SCAN+rVV10": {"on_each_member's_sign": {"agree": 2, "disagree": 0, "too_close_to_tell": 2}, "on_each_pair's_order": {"agree": 4, "disagree": 0, "too_close_to_tell": 2}, "mean_difference": -0.05, "mean_absolute_difference_as_percent_of_the_mean_size": 40.0, "mean_absolute_difference_in_changes_between_members_as_percent_of_their_mean_size": 50.0}, "PBEsol against r²SCAN+rVV10": {"on_each_member's_sign": {"agree": 2, "disagree": 0, "too_close_to_tell": 2}, "on_each_pair's_order": {"agree": 5, "disagree": 0, "too_close_to_tell": 1}, "mean_difference": 0.0, "mean_absolute_difference_as_percent_of_the_mean_size": 20.0, "mean_absolute_difference_in_changes_between_members_as_percent_of_their_mean_size": 30.0}, "LDA against r²SCAN+rVV10": {"on_each_member's_sign": {"agree": 2, "disagree": 0, "too_close_to_tell": 2}, "on_each_pair's_order": {"agree": 4, "disagree": 0, "too_close_to_tell": 2}, "mean_difference": 0.1, "mean_absolute_difference_as_percent_of_the_mean_size": 40.0, "mean_absolute_difference_in_changes_between_members_as_percent_of_their_mean_size": 40.0}}}, {"quantity": "the wurtzite phase's C33, in GPa", "methods_and_checks": ["DFT, for one domain at 0 K, from structures that the learned potential PET-MAD proposed. Each functional has its own relaxations. Against measurements, the stiffness of stress-free cells in r²SCAN+rVV10 had errors of −2 to +5% (5 values) in GaN."], "members": [{"member": "n = 0 (Ga48N48)", "r²SCAN+rVV10": 474.0, "r²SCAN": 467.0, "PBEsol": 448.0, "LDA": 480.0}, {"member": "n = 2 (Ga46B2N48)", "r²SCAN+rVV10": 481.0, "r²SCAN": 473.0, "PBEsol": 456.0, "LDA": 489.0}, {"member": "n = 4 (Ga44B4N48)", "r²SCAN+rVV10": 467.0, "r²SCAN": 454.0, "PBEsol": 453.0, "LDA": 487.0}, {"member": "n = 8 (Ga40B8N48)", "r²SCAN+rVV10": 466.0, "r²SCAN": 459.0, "PBEsol": 444.0, "LDA": 468.0}], "agreement": {"margin": 1.5, "all methods": {"on_each_member's_sign": {"agree": 4, "disagree": 0}, "on_each_pair's_order": {"agree": 4, "disagree": 2}}, "r²SCAN against r²SCAN+rVV10": {"on_each_member's_sign": {"agree": 4, "disagree": 0}, "on_each_pair's_order": {"agree": 5, "disagree": 0, "too_close_to_tell": 1}, "mean_difference": -8.75, "mean_absolute_difference_as_percent_of_the_mean_size": 1.9, "mean_absolute_difference_in_changes_between_members_as_percent_of_their_mean_size": 36.5}, "PBEsol against r²SCAN+rVV10": {"on_each_member's_sign": {"agree": 4, "disagree": 0}, "on_each_pair's_order": {"agree": 4, "disagree": 1, "too_close_to_tell": 1}, "mean_difference": -21.8, "mean_absolute_difference_as_percent_of_the_mean_size": 4.6, "mean_absolute_difference_in_changes_between_members_as_percent_of_their_mean_size": 75.0}, "LDA against r²SCAN+rVV10": {"on_each_member's_sign": {"agree": 4, "disagree": 0}, "on_each_pair's_order": {"agree": 4, "disagree": 1, "too_close_to_tell": 1}, "mean_difference": 9.0, "mean_absolute_difference_as_percent_of_the_mean_size": 1.9, "mean_absolute_difference_in_changes_between_members_as_percent_of_their_mean_size": 107.7}}}]}